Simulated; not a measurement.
{"formula": "CaIrP", "space_group": "P2_13", "property": "Bader charges", "method": {"name": "r²SCAN, with Bader's analysis of the density", "program": "our DFT code", "known_error": "In our tests on over 100 crystals, our DFT code's and VASP's mean charges of an element differed by 0.01 e in the median, and by about 0.3 e at most, in perchlorates, where our DFT code's match a calculation with all the electrons."}, "notes": ["A Bader charge is not an oxidation state: in a salt it's usually smaller, and in an alloy it also counts how the atoms share the space.", "Our own script averages the atoms' charges, and gives any maximum of the density on a bond between two like atoms of a non-metal or metalloid to those atoms.", "Electrons between the atoms, as in an electride, count as an atom's unless the density has a maximum there.", "The values leave out spin–orbit coupling."], "values": {"mean_charges_e": {"Ca": 1.43, "Ir": -1.01, "P": -0.42}, "mean_basin_volumes_Å3": {"Ca": 13.7, "Ir": 26.3, "P": 19.0}}, "structure": {"cell": {"a": 6.184}, "sites": [["Ca", "4a", 0.111, 0.111, 0.111], ["Ir", "4a", 0.4166, 0.4166, 0.4166], ["P", "4a", 0.8307, 0.8307, 0.8307]], "relaxed_in": "r²SCAN", "starting_structure": "a calculated one from the Alexandria database"}, "ground_state": {"method": "r²SCAN", "program": "our DFT code", "energy_above_hull_meV_per_atom": 0, "magnetic_order": "none"}, "run_times": {"this_property": ["Our DFT code, r²SCAN single point with Bader charges (12 atoms, 432 k-points): 33 s on 4 vCPUs (AMD EPYC)."]}}